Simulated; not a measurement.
{"formula": "FeCrTe4", "space_group": "P2/m", "property": "orbital make-up of the electronic states", "method": {"name": "r²SCAN+rVV10, with Löwdin's projections of the states", "program": "our DFT code", "known_error": "In our tests on 61 crystals, our DFT code and VASP agreed within 0.05 eV on a centre and 1 point on a share nine times in ten, but another choice of orbitals often changes a share by 10 to 60% of itself, and typically moves a centre by 0.1 eV, or by 0.3 for an early metal's d and 0.7 for a metal's p."}, "notes": ["Our DFT code projects the states on free atoms' orbitals, made orthogonal by Löwdin's method, and our own script averages over energy, so counts and shares are approximate.", "A shell's centre is the mean energy of the middle 80% of its filled states, over all its element's atoms, and its marks are the means around their 10% and 90% points. Its count includes its share of the bonds, so a formally empty shell has one too.", "Energies are from the Fermi level, and states are counted down to −12 eV, or −17 for Cr 3d, Te 5s and Te 5p. A shell may have gaps between its marks, so its centre is a mean and needn't be a level. Weight in a distant band can pull a mark far out, and the centre too.", "Densities of states are of both spins, and are converged to about 5%, except beside narrow peaks and in dips. Those at the Fermi level are averaged over about 0.1 eV, so beside a steep edge they take in its tail.", "The rest of the states lies in shells that aren't named, such as most elements' outer s, or in no orbital, as between the atoms. Most metals' empty p shells aren't projected on, so their neighbours' counts and shares take in part of that weight.", "These states are calculated without spin–orbit coupling, which would split Te 5p.", "The remaining notes are on the crystal's structure and ground state.", "r²SCAN+rVV10 can give a metal moments that are too large, or that the real one lacks, and can choose the wrong order."], "values": {"filled_shells": {"Fe 3d": {"electrons_per_atom": 6.7, "centre_eV": -2.94, "lower_mark_eV": -4.5, "upper_mark_eV": -0.7}, "Cr 3d": {"electrons_per_atom": 4.9, "centre_eV": -2.11, "lower_mark_eV": -4.4, "upper_mark_eV": -1.0}, "Te 5s": {"electrons_per_atom": 1.9, "centre_eV": -11.28, "lower_mark_eV": -12.4, "upper_mark_eV": -8.1}, "Te 5p": {"electrons_per_atom": 4.3, "centre_eV": -2.92, "lower_mark_eV": -5.0, "upper_mark_eV": -0.9}}, "states_at_the_fermi_level_per_eV_per_atom": 0.4, "mean_states_per_eV_per_atom_in_ranges_from_the_fermi_level": {"−1.5 to 0 eV": 0.72, "−0.3 to 0 eV": 0.45, "0 to 0.3 eV": 0.32, "0 to 1.5 eV": 0.63}, "shares_at_the_fermi_level_percent": {"Te 5p": 66, "Fe 3d": 22, "Cr 3d": 8, "Te 5s": 1, "the rest": 4}, "states_at_the_fermi_level_per_eV_per_atom_of_its_element": {"Fe 3d": 0.52, "Cr 3d": 0.19, "Te 5s": 0.006, "Te 5p": 0.39}}, "structure": {"cell": {"a": 5.866, "b": 3.939, "c": 6.622, "beta": 90.68}, "sites": [["Fe", "1a", 0, 0, 0], ["Cr", "1f", 0, 0.5, 0.5], ["Te", "2m", 0.2562, 0, 0.6706], ["Te", "2n", 0.239, 0.5, 0.158]], "relaxed_in": "r²SCAN+rVV10", "starting_structure": "a calculated one from the Alexandria database"}, "ground_state": {"method": "r²SCAN+rVV10", "program": "our DFT code", "energy_above_hull_meV_per_atom": 32, "magnetic_order": "antiferromagnetic"}, "notes_on_the_results": {"notes": ["Within 1.5 eV of the Fermi level the density of states, per eV and atom and averaged over about 0.1 eV, is highest (1.03) at −1.45 eV. Within 1.5 eV of the Fermi level it is lowest (0.29) at +0.30 eV."]}, "run_times": {"this_property": ["Our DFT code, r²SCAN+rVV10 single point with density of states (12 atoms, 162 k-points, 1,020-point k-mesh for the density of states, spin-polarised): 5.4 min on 16 vCPUs (AMD EPYC)."]}}